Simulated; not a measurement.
{"formula": "Li2SrNb2O7", "space_group": "I4/mmm", "property": "orbital make-up of the electronic states", "method": {"name": "r²SCAN, with Löwdin's projections of the states", "program": "our DFT code", "known_error": "In our tests on 61 crystals, our DFT code and VASP agreed within 0.05 eV on a centre and 1 point on a share nine times in ten, but another choice of orbitals often changes a share by 10 to 60% of itself, and typically moves a centre by 0.1 eV, or by 0.3 for an early metal's d and 0.7 for a metal's p."}, "notes": ["Our DFT code projects the states on free atoms' orbitals, made orthogonal by Löwdin's method, and our own script averages over energy, so counts and shares are approximate.", "A shell's centre is the mean energy of the middle 80% of its filled states, over all its element's atoms, and its marks are the means around their 10% and 90% points. Its count includes its share of the bonds, so a formally empty shell has one too.", "What a shell has below the lowest energy that is counted, as in the 2s bands of N, O and F, is left out, so its count can be short.", "Energies are from the valence-band top, and states are counted down to −12 eV. A shell may have gaps between its marks, so its centre is a mean and needn't be a level. Weight in a distant band can pull a mark far out, and the centre too.", "The shares of the highest filled and the lowest empty state are means over any states that are degenerate with them. Those within 0.3 eV can differ, since a flatter band nearby can outweigh that state.", "The rest of the states lies in shells that aren't named, such as most elements' outer s, or in no orbital, as between the atoms. Most metals' empty p shells aren't projected on, so their neighbours' counts and shares take in part of that weight.", "The empty d shell of Sr is projected on for the shares, and not for the counts.", "The d shell of Sr is wide enough to take in part of the neighbours' states, so its weight in the filled states can be too high.", "The remaining notes are on the crystal's structure and ground state.", "A measured crystal that otherwise matches it is reported with a distortion to a lower symmetry, which the calculated one lacks.", "The gap in r²SCAN is typically 20 to 30% too narrow, by our tests."], "values": {"filled_shells": {"Nb 4d": {"electrons_per_atom": 2.5, "centre_eV": -3.82, "lower_mark_eV": -5.1, "upper_mark_eV": -2.3}, "O 2p": {"electrons_per_atom": 5.0, "centre_eV": -2.26, "lower_mark_eV": -4.4, "upper_mark_eV": -0.6}}, "shares_within_0.3_eV_of_the_valence_band_top_percent": {"O 2p": 98, "Sr 4d": 1, "the rest": 1}, "shares_within_0.3_eV_of_the_conduction_band_bottom_percent": {"Nb 4d": 95, "O 2p": 4, "Sr 4d": 1}, "shares_of_the_highest_filled_state_percent": {"O 2p": 99, "the rest": 1}, "shares_of_the_lowest_empty_state_percent": {"Nb 4d": 98, "Sr 4d": 2}}, "structure": {"cell": {"a": 3.959, "c": 18.013}, "sites": [["Li", "4d", 0, 0.5, 0.25], ["Sr", "2a", 0, 0, 0], ["Nb", "4e", 0, 0, 0.3837], ["O", "2b", 0, 0, 0.5], ["O", "4e", 0, 0, 0.2801], ["O", "8g", 0, 0.5, 0.1058]], "relaxed_in": "r²SCAN", "starting_structure": "a calculated one from the Materials Project"}, "ground_state": {"method": "r²SCAN", "program": "our DFT code", "energy_above_hull_meV_per_atom": 11, "magnetic_order": "none"}, "run_times": {"this_property": ["Our DFT code, r²SCAN single point with density of states, 2 runs (12 atoms, 7×7×7 k-mesh, 14×14×14 k-mesh for the density of states): 14 to 15 s each on 16 vCPUs (AMD EPYC).", "Of these, the runs added for the analysis of the shells (methods run: r²SCAN) used 3.7 vCPU-minutes.", "Of these, the runs added for the analysis of the band edges (methods run: r²SCAN) used 4.0 vCPU-minutes.", "A calculation may also rest on runs that weren't added for it."]}}